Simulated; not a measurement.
{"material": "amorphous SiO₂/largely crystalline HfO₂ with an oxide layer of 50% Dy and 50% Ta", "family": "dipole layers between amorphous silica and largely crystalline hafnia", "design": {"dopant": "Ta", "codopant": "Dy", "share": 50}, "added_cations_1e14_per_cm2": {"Dy": 3.63, "Ta": 3.63}, "method": "Learned potentials made this structure. NEP89 quenched the two films, and PET-MAD relaxed them, and then, with every mass set to 25 u, melted the middle of the stack at 5000 K, held it at 3200 K for 4.5 ps, cooled it to 1400 K in 9 ps and then to 100 K, and relaxed it. r²SCAN in our DFT code at 500 eV (PAW, Γ point, dipole correction) then relaxed it for up to 12 steps, towards 0.12 eV/Å. Atoms tagged 0 stayed where the potentials put them, and those tagged 2 moved as one body. The undoped stacks' and crystalline oxides' values were calculated beforehand in our DFT code, with the same PAW files. A threshold shift is the vacuum step of a blank, which is the same stack with a layer of HfO₂, less this stack's. The learned potential is poor for open 4f shells, so it melted Y in place of Dy, and only the DFT relaxation tells the two apart. There Dy is trivalent, with its 4f electrons held in the core, so their levels are left out of the gap.", "check_against_measurements": "This method missed its check: for six elements, differences between mean shifts were 0.32 V off, where 0.25 was allowed and predicting no change gives 0.44. That supports a large change's direction, and not its size. The other quantities are unchecked. Measured with Dy alone, in other stacks: about −0.25 V from a 1 nm cap, of which an unknown share reached the interface (Van Elshocht et al., Journal of Vacuum Science and Technology B 27, 209, 2009).", "limits": "There is no silicon channel, gate metal or fixed charge, and the layer was put at the interface by hand. The potentials have no explicit long-range electrostatics. PET-MAD's energies favour large dipoles more than r²SCAN's do, so it probably exaggerates differences between layers. The slab's free faces can set its gap. The melt's height is fixed by an assumed volume for each oxide, which the added thickness mostly repeats.", "note": "This is one small glass. Its step scatters from glass to glass by 0.6 to 1.2 V, depending on the layer, so only the mean of many is a prediction. A state's shares are as our DFT code divides it among the atoms, and another division would give other shares.", "caution": "Some of these results are doubtful; see the notes after them.", "zero_of_the_shifts": "The blank only adds HfO₂ to HfO₂, which should shift nothing, yet its vacuum step lies 0.26 ± 0.05 V from that of the stack with no layer, for an unknown cause. So the zero of these shifts is unsure by about that much, and those from the blank were mostly more negative than the measured ones. This layer's mean shift is negative from the blank and positive from the stack with no layer, so the calculation doesn't show which way it moves a threshold.", "threshold_shift_of_all_cells_V": {"mean": -0.116, "standard_error": 0.074, "cells": 128, "mean_from_the_stack_with_no_layer": 0.149}, "r2SCAN": {"vacuum_step_hafnia_less_silica_eV": -0.422, "slab_gap_eV": 4.141, "highest_filled_state_shares": {"O": 0.95, "Si": 0.0, "Hf": 0.04, "Ta": 0.0, "Dy": 0.0}, "lowest_empty_state_shares": {"O": 0.38, "Si": 0.01, "Hf": 0.06, "Ta": 0.54, "Dy": 0.01}, "threshold_shift_V": -1.103, "largest_force_left_eV_per_angstrom": 0.104, "dopants": {"Dy": {"effective_coordination_number": 5.64, "oxygen_bond_angstrom": 2.269, "share_of_its_oxygens_on_Si": 0.36, "share_of_its_oxygens_on_Hf": 0.45}, "Ta": {"effective_coordination_number": 4.57, "oxygen_bond_angstrom": 1.912, "share_of_its_oxygens_on_Si": 0.19, "share_of_its_oxygens_on_Hf": 0.38}}, "Si_O_Si_bridges": 43, "oxygens_on_one_Si": 10, "O_O_bonds": 0}, "structure_from_the_learned_potentials": {"cell_angstrom": [10.5, 10.5, 30.0], "elements": "O Si Si O O O Si O O O O Si O Si Si O Si Si O O O Si Si O O O O O O O O O Si O O O Si Si O O O Si O O O O Si O Si O Si O O O O Si O O Si Si O O Si Si O O Si O Si O O O Hf O O Hf O O Hf O O O Hf Hf Hf O O Hf O O Hf O O Hf O O O Hf O O O O O O Hf Hf O O O O O O O O O O O Hf Hf O O O O O O Hf Hf O O Hf O O Hf Hf Hf O O O O Hf O Hf Hf Hf Ta O O O O Dy Ta O O O O O Ta O O O Dy O O Dy O O Ta Dy", "tags": "110111100111101011111011101101111001010000000011000001100111110010010000122122112221122122111222111111122111211212221221112122122211222221111221111111111111111111111111", "positions_angstrom": [[1.396, 2.391, 9.839], [1.96, 8.296, 9.695], [0.545, 3.571, 9.074], [8.689, 8.26, 15.117], [10.252, 3.971, 10.48], [7.631, 4.996, 12.844], [4.734, 3.302, 13.846], [4.433, 6.752, 5.488], [5.133, 9.379, 5.984], [9.132, 9.152, 10.623], [4.793, 5.411, 9.652], [8.664, 7.732, 11.169], [5.017, 1.708, 14.097], [8.955, 9.348, 7.124], [3.913, 0.576, 14.467], [5.259, 4.156, 5.544], [0.549, 7.787, 12.468], [5.189, 8.544, 16.214], [0.116, 9.248, 13.054], [4.919, 0.38, 10.806], [7.351, 8.044, 12.084], [8.358, 6.497, 8.378], [3.858, 9.936, 11.615], [5.231, 3.784, 12.381], [5.652, 6.297, 11.738], [4.256, 7.725, 7.925], [8.654, 6.659, 9.955], [6.36, 8.633, 17.367], [6.817, 6.023, 8.301], [7.529, 2.464, 16.851], [0.182, 7.03, 17.186], [10.463, 0.202, 16.299], [5.898, 10.274, 9.656], [9.848, 2.943, 8.1], [9.446, 10.3, 8.338], [3.296, 0.098, 12.992], [4.066, 5.213, 5.922], [5.85, 7.87, 11.471], [5.896, 3.523, 7.954], [5.955, 1.586, 6.028], [10.474, 4.151, 5.811], [6.244, 3.152, 6.408], [1.408, 8.662, 8.161], [2.59, 8.597, 5.92], [10.284, 9.016, 6.199], [8.441, 7.936, 7.698], [6.36, 4.82, 11.846], [9.736, 1.193, 10.668], [6.064, 0.06, 6.642], [7.864, 3.404, 6.221], [1.165, 8.214, 6.628], [2.559, 4.74, 5.474], [1.379, 4.453, 7.977], [7.367, 0.414, 9.859], [4.584, 9.923, 15.417], [1.242, 4.994, 6.425], [0.971, 6.608, 6.457], [2.626, 6.807, 9.59], [0.262, 2.38, 11.065], [8.941, 0.055, 9.86], [5.965, 8.628, 9.986], [6.886, 4.276, 10.382], [9.262, 3.897, 6.886], [3.867, 6.323, 8.714], [2.858, 9.477, 10.388], [5.434, 0.229, 8.142], [4.122, 8.143, 6.327], [0.954, 7.981, 10.913], [6.134, 4.733, 9.015], [9.126, 5.378, 7.528], [7.634, 10.082, 6.485], [3.843, 5.244, 7.521], [2.094, 4.882, 20.386], [5.553, 7.708, 22.71], [5.552, 10.431, 22.516], [0.338, 2.419, 19.063], [9.053, 7.708, 22.708], [7.305, 5.222, 24.471], [0.188, 7.504, 19.162], [5.738, 1.106, 18.9], [9.055, 10.431, 22.516], [0.302, 2.781, 24.521], [9.053, 3.929, 24.098], [9.044, 4.928, 20.409], [7.455, 2.328, 19.254], [3.802, 5.222, 24.471], [9.051, 2.457, 22.708], [3.625, 7.478, 19.008], [3.802, 8.03, 24.523], [7.302, 2.78, 24.526], [9.071, 10.15, 20.309], [9.082, 1.052, 18.823], [8.92, 6.29, 18.951], [9.054, 9.178, 24.099], [0.303, 8.03, 24.522], [0.304, 10.472, 24.473], [1.851, 8.796, 18.755], [2.364, 3.278, 16.048], [0.446, 2.672, 12.586], [5.906, 3.774, 18.651], [7.046, 5.419, 16.705], [7.261, 6.374, 20.84], [0.281, 9.054, 20.658], [0.302, 5.222, 24.471], [2.053, 3.928, 24.097], [7.337, 7.612, 18.892], [7.102, 9.072, 20.275], [7.389, 1.058, 20.885], [7.303, 10.471, 24.473], [3.912, 3.901, 20.51], [7.296, 3.79, 20.688], [9.054, 5.182, 22.513], [3.797, 6.386, 20.869], [2.054, 10.431, 22.516], [5.553, 5.182, 22.515], [5.553, 2.457, 22.71], [9.088, 8.782, 18.788], [5.553, 3.928, 24.098], [7.302, 6.593, 22.997], [4.196, 3.25, 16.855], [5.641, 7.526, 15.075], [0.355, 3.784, 20.604], [2.053, 2.456, 22.708], [2.045, 0.902, 18.658], [3.803, 2.781, 24.524], [3.802, 1.342, 22.999], [5.606, 5.099, 20.404], [7.303, 8.03, 24.525], [2.052, 5.182, 22.514], [2.053, 9.178, 24.098], [9.093, 3.539, 18.863], [3.756, 1.035, 20.863], [0.302, 6.592, 22.997], [5.554, 9.178, 24.099], [0.301, 1.342, 22.998], [2.052, 7.708, 22.706], [3.803, 10.472, 24.474], [0.374, 1.084, 20.744], [8.712, 0.621, 14.653], [2.003, 10.204, 20.342], [2.017, 3.556, 18.674], [7.302, 1.342, 22.999], [3.802, 6.593, 22.997], [5.541, 10.361, 20.442], [9.862, 9.584, 14.803], [2.708, 1.15, 15.441], [1.057, 8.593, 15.376], [5.765, 4.107, 14.847], [1.833, 5.178, 15.896], [3.879, 2.383, 19.005], [9.283, 1.92, 15.977], [2.04, 6.268, 18.946], [9.351, 3.175, 14.717], [0.433, 2.605, 16.82], [5.471, 6.544, 18.908], [3.966, 9.116, 20.126], [6.168, 3.839, 16.712], [3.203, 3.564, 14.239], [9.659, 5.781, 14.822], [0.265, 6.297, 20.846], [2.062, 9.907, 16.832], [3.798, 8.209, 17.066], [1.305, 6.778, 13.449], [7.415, 6.446, 14.734], [4.639, 8.626, 12.196], [9.618, 6.97, 12.244], [0.699, 6.599, 15.495], [9.819, 4.543, 12.998]]}, "structure_after_r2SCAN": {"cell_angstrom": [10.5, 10.5, 30.0], "elements": "O Si Si O O O Si O O O O Si O Si Si O Si Si O O O Si Si O O O O O O O O O Si O O O Si Si O O O Si O O O O Si O Si O Si O O O O Si O O Si Si O O Si Si O O Si O Si O O O Hf O O Hf O O Hf O O O Hf Hf Hf O O Hf O O Hf O O Hf O O O Hf O O O O O O Hf Hf O O O O O O O O O O O Hf Hf O O O O O O Hf Hf O O Hf O O Hf Hf Hf O O O O Hf O Hf Hf Hf Ta O O O O Dy Ta O O O O O Ta O O O Dy O O Dy O O Ta Dy", "tags": "110111100111101011111011101101111001010000000011000001100111110010010000122122112221122122111222111111122111211212221221112122122211222221111221111111111111111111111111", "positions_angstrom": [[1.416, 2.376, 9.788], [1.95, 8.289, 9.669], [0.545, 3.571, 9.074], [9.07, 8.327, 15.021], [10.3, 3.963, 10.496], [7.818, 5.039, 12.723], [4.897, 3.393, 13.725], [4.433, 6.752, 5.488], [5.133, 9.379, 5.984], [9.085, 9.21, 10.627], [4.79, 5.399, 9.648], [8.678, 7.774, 11.166], [5.192, 1.794, 13.926], [8.955, 9.348, 7.124], [4.082, 0.711, 14.364], [5.259, 4.156, 5.544], [0.609, 7.85, 12.342], [5.46, 8.678, 16.026], [0.32, 9.359, 12.869], [4.898, 0.38, 10.764], [7.384, 8.092, 12.126], [8.358, 6.497, 8.378], [3.862, 9.936, 11.596], [5.368, 3.823, 12.242], [5.788, 6.317, 11.656], [4.256, 7.725, 7.925], [8.665, 6.688, 9.96], [6.635, 8.808, 17.162], [6.817, 6.023, 8.301], [7.755, 2.605, 16.71], [0.516, 7.239, 16.993], [10.802, 0.313, 16.141], [5.924, 10.307, 9.65], [9.848, 2.943, 8.1], [9.446, 10.3, 8.338], [3.378, 0.151, 12.966], [4.066, 5.213, 5.922], [5.903, 7.902, 11.464], [5.896, 3.523, 7.954], [5.955, 1.586, 6.028], [10.474, 4.151, 5.811], [6.244, 3.152, 6.408], [1.408, 8.662, 8.161], [2.59, 8.597, 5.92], [10.284, 9.016, 6.199], [8.441, 7.936, 7.698], [6.518, 4.853, 11.774], [9.756, 1.216, 10.66], [6.064, 0.06, 6.642], [7.864, 3.404, 6.221], [1.165, 8.214, 6.628], [2.559, 4.74, 5.474], [1.379, 4.453, 7.977], [7.37, 0.501, 9.829], [4.752, 10.068, 15.329], [1.242, 4.994, 6.425], [0.971, 6.608, 6.457], [2.642, 6.812, 9.601], [0.338, 2.352, 11.049], [8.935, 0.101, 9.85], [6.049, 8.671, 9.986], [6.99, 4.29, 10.306], [9.262, 3.897, 6.886], [3.867, 6.323, 8.714], [2.799, 9.455, 10.438], [5.434, 0.229, 8.142], [4.122, 8.143, 6.327], [0.82, 7.929, 10.741], [6.134, 4.733, 9.015], [9.126, 5.378, 7.528], [7.634, 10.082, 6.485], [3.843, 5.244, 7.521], [2.405, 5.059, 20.165], [5.873, 7.893, 22.478], [5.871, 10.617, 22.284], [0.645, 2.591, 18.84], [9.372, 7.893, 22.476], [7.624, 5.407, 24.239], [0.499, 7.693, 18.962], [6.045, 1.277, 18.685], [9.375, 10.616, 22.285], [0.622, 2.966, 24.289], [9.372, 4.114, 23.866], [9.354, 5.111, 20.184], [7.745, 2.521, 19.031], [4.121, 5.408, 24.239], [9.37, 2.642, 22.476], [3.943, 7.634, 18.818], [4.121, 8.216, 24.291], [7.622, 2.965, 24.294], [9.388, 10.346, 20.065], [9.387, 1.234, 18.515], [9.236, 6.463, 18.713], [9.374, 9.363, 23.868], [0.623, 8.215, 24.291], [0.623, 10.658, 24.242], [2.186, 8.957, 18.577], [2.596, 3.438, 15.983], [0.598, 2.634, 12.558], [6.198, 3.958, 18.462], [7.286, 5.607, 16.448], [7.587, 6.552, 20.601], [0.59, 9.245, 20.439], [0.621, 5.408, 24.239], [2.373, 4.113, 23.866], [7.649, 7.782, 18.682], [7.413, 9.253, 20.045], [7.727, 1.24, 20.642], [7.622, 10.656, 24.241], [4.204, 4.077, 20.278], [7.602, 3.971, 20.481], [9.374, 5.367, 22.282], [4.111, 6.559, 20.647], [2.373, 10.616, 22.284], [5.873, 5.367, 22.283], [5.873, 2.642, 22.479], [9.397, 8.965, 18.574], [5.873, 4.114, 23.866], [7.622, 6.778, 22.766], [4.491, 3.411, 16.674], [5.941, 7.741, 14.832], [0.691, 3.959, 20.362], [2.373, 2.642, 22.476], [2.36, 1.072, 18.45], [4.122, 2.966, 24.292], [4.122, 1.527, 22.767], [5.918, 5.267, 20.186], [7.623, 8.215, 24.293], [2.371, 5.367, 22.283], [2.373, 9.363, 23.867], [9.396, 3.715, 18.667], [4.07, 1.212, 20.639], [0.621, 6.777, 22.765], [5.873, 9.364, 23.868], [0.621, 1.527, 22.766], [2.372, 7.894, 22.475], [4.122, 10.657, 24.242], [0.658, 1.262, 20.502], [8.939, 0.67, 14.596], [2.329, 10.384, 20.126], [2.323, 3.723, 18.361], [7.621, 1.528, 22.768], [4.122, 6.778, 22.765], [5.86, 10.532, 20.222], [10.176, 9.699, 14.665], [2.938, 1.329, 15.362], [1.402, 8.719, 15.149], [5.986, 4.189, 14.658], [2.14, 5.358, 15.735], [4.191, 2.541, 18.794], [9.509, 1.981, 15.901], [2.353, 6.433, 18.733], [9.474, 3.228, 14.627], [0.666, 2.757, 16.632], [5.793, 6.712, 18.703], [4.295, 9.297, 19.899], [6.429, 4.011, 16.512], [3.382, 3.689, 14.127], [9.939, 5.817, 14.728], [0.574, 6.472, 20.624], [2.402, 10.004, 16.641], [4.092, 8.257, 16.857], [1.461, 6.859, 13.247], [7.71, 6.635, 14.516], [4.638, 8.607, 12.138], [9.633, 7.078, 12.288], [0.973, 6.723, 15.311], [9.986, 4.545, 12.948]]}, "notes_on_the_results": {"known_limit": "Where our DFT code holds a lanthanide's 4f shell in the core, it uses pslibrary's PAW files with an added f projector. That projector was set by agreement with VASP, so a repeat in VASP isn't wholly independent. "}, "run_times": ["melt and quench of 2 cells with the learned potential PET-MAD, 64 runs (168 atoms): 2,017 to 6,355 s each on 4 vCPUs (AMD EPYC, Intel Xeon).", "r²SCAN relaxation in our DFT code, 128 runs (168 atoms): 111 to 1,017 s each on 16 vCPUs (AMD EPYC, Intel Xeon).", "HSE06 single point in our DFT code, 4 runs (168 atoms): 610 to 1,222 s each on 16 vCPUs (AMD EPYC, Intel Xeon)."]}